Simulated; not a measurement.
{"formula": "SrCaPd4Ge2", "space_group": "P-6m2", "property": "plasma frequency and Fermi velocity", "method": {"name": "r²SCAN", "program": "The DFT code and BoltzTraP2 26.3.1", "known_error": "In our tests on 28 metals, its plasma frequencies missed the measured ones by 13% in the median and were mostly too high, most of all in the magnets Fe and FeSn, at 1.7 and 2.6 times the measured."}, "notes": ["BoltzTraP2 interpolated the bands from 637 irreducible k-points. The sums over the Fermi surface are at 300 K, without spin–orbit coupling. The plasma frequency is Drude's, unscreened. All electrons are taken to have one mean free path λ, which isn't calculated. Correlations that make electrons heavier are left out."], "values": {"plasma_frequency_eV": 5.63, "rms_fermi_velocity_1e5_m_per_s": 7.13, "resistivity_times_mean_free_path_1e-16_ohm_m2": 11.9, "lowest_plasma_frequency_eV": 2.54, "highest_plasma_frequency_eV": 6.65, "resistivity_times_mean_free_path_along_best_axis_1e-16_ohm_m2": 8.85, "resistivity_times_mean_free_path_along_worst_axis_1e-16_ohm_m2": 39.2}, "structure": {"cell": {"a": 4.355, "c": 10.067}, "sites": [["Sr", "1a", 0, 0, 0], ["Ca", "1d", "1/3", "2/3", 0.5], ["Pd", "2g", 0, 0, 0.3145], ["Pd", "2h", "1/3", "2/3", 0.2071], ["Ge", "2i", "2/3", "1/3", 0.2606]], "relaxed_in": "r²SCAN", "starting_structure": "a calculated one from the Open Quantum Materials Database"}, "ground_state": {"method": "r²SCAN", "program": "dft", "energy_above_hull_meV_per_atom": 66, "magnetic_order": "none"}, "notes_on_the_results": {"notes": ["The plasma frequency is 6.65 eV in the ab plane and 2.54 along c, with a root mean square of 5.63. On their own k-mesh, these sums have 0.49 states per eV and atom at the Fermi level.", "The resistivity times λ is 8.85 × 10⁻¹⁶ Ω m² in the ab plane and 39.2 along c, with a harmonic mean of 11.9."]}, "run_times": {"this_property": ["r²SCAN single point with band energies, 2 runs (8 atoms, 324 k-points): 20 s (bands at 48 k-points) and 28 s (bands at 108 k-points) on 4 vCPUs (AMD EPYC).", "r²SCAN single point with band energies, 5 runs (8 atoms, 324 k-points): from 17 s (bands at 240 k-points) to 47 s (bands at 320 k-points) on 16 vCPUs, summing to 2.2 min.", "BoltzTraP2, band interpolation and Boltzmann transport, 4 runs (8 atoms): from 6 s (5 bands, 48 irreducible k-points) to 13 s (6 bands, 637 irreducible k-points) on 4 vCPUs (AMD EPYC), summing to 35 s.", "Together these used 41 vCPU-minutes."]}}